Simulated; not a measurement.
{"formula": "Pd4Cu3", "space_group": "C2/m", "property": "relaxed structure and formation energy", "method": {"name": "r²SCAN", "program": "dft", "known_error": "On alloys and other crystals with few anions or none in our tests, it missed measured formation enthalpies by 0.05 eV per atom and volumes by 1.5% on average. Its competing phases and elements may have used any of our builds. Put on one zero, their energies agreed within 0.13 meV per atom in nine of ten, but about one magnetic run in fifty ended in another state."}, "notes": ["A learned potential took the relaxation's first steps, and DFT finished it. No distortion of lower symmetry was looked for, except any that an order of spins or orbitals brings, so the crystal may be unstable against one.", "The hull is built from a list of measured and predicted phases of these elements, in the same method. Most of those were relaxed by a learned potential and then loosely by DFT, which in a few left the potential's cell as it was.", "In our tests the cohesive energies of 22 transition metals missed by 0.4 eV per atom on average, and a compound carries its elements' errors in proportion.", "The states at the Fermi level are averaged over about 0.1 eV.", "A label such as Pd1 counts that element's sites, in the structure's order.", "The formation energy is relative to fcc Pd (ferromagnetic in r²SCAN, unlike the real metal; the moments lower that metal by about 10 meV per Pd atom) and fcc Cu.", "Our list of phases has no other structure of this formula, so none was compared."], "caution": "Some of these results are doubtful; see the notes after them.", "structure": {"cell": {"a": 12.533, "b": 2.667, "c": 6.488, "beta": 116.93}, "sites": [["Pd", "4i", 0.0824, 0, 0.7165], ["Pd", "4i", 0.3625, 0, 0.6103], ["Cu", "2a", 0, 0, 0], ["Cu", "4i", 0.2223, 0, 0.1473]], "relaxed_in": "r²SCAN", "before_relaxation": {"source": "a calculated one from the Alexandria database", "space_group": "C2/m", "cell": {"a": 12.669, "b": 2.701, "c": 6.579, "beta": 116.97}, "sites": [["Pd", "4i", 0.0821, 0, 0.716], ["Pd", "4i", 0.3625, 0, 0.609], ["Cu", "2a", 0, 0, 0], ["Cu", "4i", 0.2223, 0, 0.1476]]}}, "values": {"formation_energy_eV_per_atom": -0.016, "energy_above_hull_meV_per_atom": 90, "cohesive_energy_eV_per_atom": 4.03, "band_gap_eV": 0.0, "states_at_fermi_level_per_eV_per_atom": 0.67, "unenhanced_sommerfeld_coefficient_mJ_per_K2_per_mol_of_atoms": 1.58, "density_g_per_cm3": 10.59, "volume_Å3_per_atom": 13.81, "magnetic_order": "none", "dimensions_of_bonding": 3, "is_polar": false, "nearest_neighbours_Å": {"Pd–Cu": 2.48, "Cu–Cu": 2.5}, "neighbours": {"Pd1": "4 Cu (1 at 2.48, 1 at 2.54 and 2 at 2.57 Å) and 7 Pd at 2.63 to 2.85 Å", "Pd2": "5 Cu (2 at 2.63, 2 at 2.68 and 1 at 2.71 Å) and 8 Pd (2 at 2.67, 2 at 2.84 and 4 at 2.85 Å)", "Cu1": "6 Pd (2 at 2.48 and 4 at 2.68 Å) and 4 Cu (2 at 2.50 and 2 at 2.67 Å)", "Cu2": "5 Cu (1 at 2.50 and 4 at 2.67 Å) and 6 Pd at 2.54 to 2.71 Å"}, "lowest_mixture_of_other_formulas": [{"formula": "PdCu", "space_group": "Pm-3m", "share_of_atoms": 0.857, "formation_energy_eV_per_atom": -0.124, "structure_is_from": "the Materials Project"}, {"formula": "Pd", "share_of_atoms": 0.143}], "energy_above_that_mixture_meV_per_atom": 90}, "notes_on_the_results": {"notes": ["In a separate calculation of its elastic constants at 0 K, a strain lowered the structure's energy, so it came out mechanically unstable. These values are for it undistorted.", "No lower state came from starting with parallel spins."]}, "run_times": {"relaxation_and_ground_state": ["The learned potential PET-MAD, first guess at the structure, which DFT may not use (7 atoms): 14 s on 4 vCPUs (Intel Xeon).", "r²SCAN single point, 5 runs (7 atoms): from 7 s (96 k-points, spin-polarised) to 37 s (1,080 k-points) on 4 vCPUs, summing to 84 s.", "r²SCAN relaxation (7 atoms, 450 k-points, 4 steps): 82 s on 4 vCPUs (AMD EPYC 7R43).", "r²SCAN relaxation (7 atoms, 1,080 k-points, 5 steps): 13 s on 16 vCPUs (AMD EPYC).", "r²SCAN single point with band energies (7 atoms, 450 k-points, bands at 672 k-points): 48 s on 4 vCPUs (Intel Xeon 6975P-C).", "Together these used 19 vCPU-minutes."]}}